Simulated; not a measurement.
{"formula": "La4NiIn", "space_group": "P2_1/m", "property": "orbital make-up of the electronic states", "method": {"name": "r²SCAN, with Löwdin's projections of the states", "program": "our DFT code", "known_error": "In our tests on 61 crystals, our DFT code and VASP agreed within 0.05 eV on a centre and 1 point on a share nine times in ten, but another choice of orbitals often changes a share by 10 to 60% of itself, and typically moves a centre by 0.1 eV, or by 0.3 for an early metal's d and 0.7 for a metal's p."}, "notes": ["Our DFT code projects the states on free atoms' orbitals, made orthogonal by Löwdin's method, and our own script averages over energy, so counts and shares are approximate.", "A shell's centre is the mean energy of the middle 80% of its filled states, over all its element's atoms, and its marks are the means around their 10% and 90% points. Its count includes its share of the bonds, so a formally empty shell has one too.", "Energies are from the Fermi level, and states are counted down to −12 eV, or −17 for La 5d, In 5s and In 5p. A shell may have gaps between its marks, so its centre is a mean and needn't be a level. Weight in a distant band can pull a mark far out, and the centre too.", "Densities of states are of both spins, and are converged to about 5%, except beside narrow peaks and in dips. Those at the Fermi level are averaged over about 0.1 eV, so beside a steep edge they take in its tail.", "The rest of the states lies in shells that aren't named, such as most elements' outer s, or in no orbital, as between the atoms. Most metals' empty p shells aren't projected on, so their neighbours' counts and shares take in part of that weight.", "The d shell of La is wide enough to take in part of the neighbours' states, so its weight in the filled states and at the Fermi level can be too high.", "The f shell of La is empty in the free atom, so its count is mixed in from other states, and its weight in the filled states and at the Fermi level depends much on the projection.", "These states are calculated without spin–orbit coupling, which would split In 5p."], "caution": "The crystal's structure or ground state is in some doubt; see the notes after the results.", "structure": {"cell": {"a": 5.934, "b": 7.209, "c": 8.788, "beta": 102.66}, "sites": [["La", "2e", 0.1049, 0.25, 0.0379], ["La", "2e", 0.7884, 0.25, 0.6107], ["La", "4f", 0.3657, 0.5061, 0.7739], ["Ni", "2e", 0.6444, 0.25, 0.9492], ["In", "2e", 0.2254, 0.25, 0.4196]], "relaxed_in": "r²SCAN", "starting_structure": "a calculated one from the Alexandria database"}, "values": {"filled_shells": {"La 5d": {"electrons_per_atom": 2.3, "centre_eV": -1.36, "lower_mark_eV": -3.4, "upper_mark_eV": -0.2}, "La 4f": {"electrons_per_atom": 0.1, "centre_eV": -1.15, "lower_mark_eV": -2.5, "upper_mark_eV": -0.2}, "Ni 3d": {"electrons_per_atom": 8.8, "centre_eV": -2.2, "lower_mark_eV": -2.5, "upper_mark_eV": -1.6}, "In 5s": {"electrons_per_atom": 1.2, "centre_eV": -5.25, "lower_mark_eV": -5.6, "upper_mark_eV": -4.0}, "In 5p": {"electrons_per_atom": 2.2, "centre_eV": -1.19, "lower_mark_eV": -2.2, "upper_mark_eV": -0.3}}, "states_at_the_fermi_level_per_eV_per_atom": 0.87, "mean_states_per_eV_per_atom_in_ranges_from_the_fermi_level": {"−1.5 to 0 eV": 0.99, "−0.3 to 0 eV": 0.97, "0 to 0.3 eV": 0.99, "0 to 1.5 eV": 1.27}, "shares_at_the_fermi_level_percent": {"La 5d": 66, "In 5p": 10, "La 4f": 7, "Ni 3d": 5, "In 5s": 1, "the rest": 11}, "states_at_the_fermi_level_per_eV_per_atom_of_its_element": {"La 5d": 0.87, "La 4f": 0.09, "Ni 3d": 0.25, "In 5s": 0.032, "In 5p": 0.55}}, "ground_state": {"method": "r²SCAN", "program": "our DFT code", "energy_above_hull_meV_per_atom": 41, "magnetic_order": "ferromagnetic", "kind_of_order_is_decided_in_this_method": false}, "notes_on_the_results": {"notes": ["Within 1.5 eV of the Fermi level the density of states, per eV and atom and averaged over about 0.1 eV, is highest (1.87) at the upper end of that range. Within 1.5 eV of the Fermi level it is lowest (0.81) at the lower end of that range.", "The remaining notes are on the crystal's structure and ground state.", "The magnetic order is undecided, since a rougher run with opposed spins, which are slight within the atomic spheres, ended near or below parallel spins and wasn't followed up. DFT often gives a metal weak moments that the real one lacks, so this one's may not be real."]}, "run_times": {"this_property": ["Our DFT code, r²SCAN single point with density of states, 2 runs (12 atoms, 120 k-points, 864-point k-mesh for the density of states, spin-polarised): 3.0 to 3.1 min each on 16 vCPUs (AMD EPYC)."]}}